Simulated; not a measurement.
{"formula": "K3Y3TiS8", "space_group": "R-3m", "property": "spin–orbit splittings at the band edges", "method": {"name": "r²SCAN with spin–orbit coupling", "program": "dft", "known_error": "In our tests on 11 semiconductors with no atom heavier than tellurium, r²SCAN's split-off energies were typically 5% under the measured ones (in Carrier and Wei, arXiv:cond-mat/0403409), while its gaps are usually too narrow, and its spin splittings have had only one test against measurement (Sakano et al., arXiv:1205.3005)."}, "notes": ["The bands, and so the gap, were made self-consistent with spin–orbit coupling, with no atom moved.", "The crystal has an inversion, which with time reversal keeps every level twofold, so no band's spins are split.", "The remaining notes are on the crystal's structure and ground state.", "The gap in r²SCAN+rVV10 is typically 20 to 30% too narrow, by our tests."], "structure": {"cell": {"a": 7.799, "c": 22.168}, "sites": [["K", "9d", 0.5, 0, 0.5], ["Y", "9e", 0.5, 0, 0], ["Ti", "3a", 0, 0, 0], ["S", "6c", 0, 0, 0.265], ["S", "18h", 0.1528, 0.8472, 0.0635]], "relaxed_in": "r²SCAN+rVV10", "starting_structure": "a calculated one from the Alexandria database"}, "values": {"r²SCAN_gap_without_the_coupling_eV": 1.54, "r²SCAN_gap_with_the_coupling_eV": 1.51, "valence_top_at": "Γ", "conduction_bottom_at": "Γ", "valence_spin_splitting_meV": 0, "valence_spin_splitting_coefficient_α_eV_Å": 0, "conduction_spin_splitting_meV": 0, "conduction_spin_splitting_coefficient_α_eV_Å": 0}, "ground_state": {"method": "r²SCAN+rVV10", "program": "dft", "energy_above_hull_meV_per_atom": 39, "magnetic_order": "none"}, "notes_on_the_results": {"notes": ["Without the coupling, the conduction edge at Γ has three levels within 105 meV. With it, the second pair of levels there lies 99 meV higher than the first, and the third 114 meV higher. The closest fit to one threefold level has a split-off energy of 20 meV. That doesn't count as a value, since unrelated levels can fit so small an energy by chance.", "Without the coupling, the valence edge isn't a threefold level that lies clear of the other bands, so it gets no split-off energy."]}, "run_times": {"this_property": ["r²SCAN single point, 2 runs (15 atoms): 11 s (25 k-points) and 14 s (100 k-points) on 4 vCPUs (Intel Xeon).", "r²SCAN single point with band energies (15 atoms, 25 k-points, bands at 38 k-points): 6 s on 16 vCPUs (Intel Xeon).", "r²SCAN single point with band energies (15 atoms, 25 k-points, bands at 3 k-points): 12 s on 4 vCPUs (Intel Xeon).", "r²SCAN+SOC single point with band energies (15 atoms, 25 k-points, with a search for the band edges over many further k-points): 15 s on 16 vCPUs (Intel Xeon).", "Together these used 8.1 vCPU-minutes."]}}